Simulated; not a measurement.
{"fragment": "Ru(acac)3", "formula": "RuC15H21O6", "covered_by": "acac*, 1 in the cell, or 0.6 a nm²", "abbreviations": {"acac": "acetylacetonate, C5H7O2"}, "face": "Ru(0001)", "about": "Part of a network of reactions for the thermal atomic layer deposition of Ru on itself. The slab was cut from the crystal at rev-vdW-DF2's lattice (a = 2.711, c = 4.276 Å), and is 6.4 Å thick, with its lowest 50% of atoms held. In rev-vdW-DF2's tests of this slab with Cl, CO and an adatom, a finer k-mesh than the energies' moved an energy of adsorption by up to 0.01 eV (0.5%), a wider cell (where the site was the same) by 0.01 eV (0.6%), and more held layers by 0.07 eV (3.3%), where the percentages are of those energies' mean size.", "method": "Plane-wave PAW DFT in our DFT code. rev-vdW-DF2 made the structures and vibrations, from starts that learned potentials proposed, and r²SCAN+rVV10, optB88-vdW and RPBE are single points on those structures. optB88-vdW is close kin to rev-vdW-DF2, so their agreement shows little. RPBE has no dispersion, so it binds large fragments too weakly, to the slab and to each other. A star marks what is adsorbed. Energies are electronic, with no zero-point energy unless they say so. PET-MAD ran with D3 dispersion. The slab is Ru100, with its lowest 50 atoms held, in a cell of 1.59 nm² by 27.5 Å, with a dipole correction. Its k-mesh is 2×2 shifted for structures and 3×3 shifted for energies, which are extrapolated from a Gaussian smearing of 0.2 eV. Each energy had a search for lower electronic states. rev-vdW-DF2's also tested for a magnet, and the other methods have spin only where it found one. In a bond or a structure the slab's atoms are marked (s) and the layer's (l), and z is from the slab's highest atom under the layer alone. Atoms count as bonded within 1.22 times the sum of their covalent radii plus 0.1 Å, and hollows of different stacking aren't told apart. Wavenumbers are with the slab held still, so by the reduced mass the stretch of a bond to one of its atoms is too low, by up to about half where that atom is much the lighter. The layer is held still too, so the stretch of a heavy atom's bond to one of its light atoms can be several times too low. The layer's copies are spectators, and whatever the equation names is added to them. Every structure has that same count, which stay whole on the slab but are arranged anew, and its energy is taken against the layer alone, as its own search arranged it, which needn't be the lowest way. What is added can squeeze the spectators into the rest of a small cell, which can cost more than on a wide face at this coverage. Only a metal atom that is added, bare or in a complex, may bond to spectators, and not if one of its ligands is their like. Any other bond to one counts as another species, and so as another step. Whether such a layer would form, or last at a process's temperature, isn't tested here.", "the_layer_alone_in_rev-vdW-DF2": {"copies_by_their_bonds": {"C to 1 Ru (×2); C to 2 Ru; O to 2 Ru (×2)": 1}}, "known_errors": ["Against 9 binding energies of H, O and small molecules on Ru, Rh and Ir, derived from measurements, the mean absolute error was 0.33 eV (29% of the mean size) in rev-vdW-DF2, 0.49 (43%) in r²SCAN+rVV10, 0.33 (29%) in optB88-vdW and 0.29 (25%) in RPBE. In rev-vdW-DF2, all of them were too strong. RPBE's error is mostly that of NH₃ and two alkanes, which it binds too weakly or not at all. In rev-vdW-DF2, 7 differences between them of over 0.2 eV (0.61 on average) were 25% off, and 100% had the right sign. So rev-vdW-DF2 missed our pass mark (0.2 eV and 25%, with differences under 50% off and 85% right in sign). Trends between faces are barely tested. No measured case had a halogen, a precursor or a large ligand, or was on Mo or a compound.", "In all 26 whole reactions that were checked against tabulated enthalpies (of metal halides, carbonyls and RuO₄), all four methods put the way from the gaseous precursor to the film too far uphill, by a mean 1.6 to 1.9 eV a molecule (47% to 57% of the mean size). Their spread doesn't show this error, and how it's shared among the steps is unknown.", "That check is of clean faces. Among spectators only two values were checked, water's binding among O on Ru and CO's barrier to burning among O on Rh (with 0.44 of a layer, against the measured 0.5), and the mean absolute error was 0.18 eV (20% of the mean size) in rev-vdW-DF2, 0.33 (37%) in r²SCAN+rVV10, 0.18 (21%) in optB88-vdW and 0.27 (30%) in RPBE. These are too few for a pass.", "A lower arrangement may exist. A fragment that is no step's reactant has seldom had such a start.", "Of 161 random states and tops on covered faces, a search twice as long from another seed found one lower by over 0.1 eV for 29 (18%), by 1.12 eV at most, and only a higher one for 25. It found one for 1 of the 2 that had none.", "In 14 random cases with no spin in the narrower cells, VASP's r²SCAN+rVV10 gave the saddles' heights over their two ends within 0.008 eV of this program's on average (1.0% of their mean size), and 0.04 eV at worst."], "search": "The learned potential PET-MAD relaxed 56 starts, and then 64 changes to the lowest. The starts brought the free molecule down onto the layer or into a hole in it, or took its poses from the clean face, so a lower form may lie behind a barrier. Another learned potential relaxed the lowest again. DFT relaxed 4 of the proposed structures.", "reaction": "Ru(acac)3(g) → Ru(acac)3*", "its_energy_eV": {"covered": {"rev-vdW-DF2": -3.18, "r²SCAN+rVV10": -3.7, "optB88-vdW": -3.23, "RPBE": 1.34, "range": "5.04 eV, 176% of their mean size (0.52 eV without RPBE)", "signs": "differ, but only by RPBE's"}, "clean": {"rev-vdW-DF2": -3.3, "r²SCAN+rVV10": -3.88, "optB88-vdW": -3.23, "RPBE": 1.01}}, "rise_from_the_clean_face_eV": {"rev-vdW-DF2": 0.12, "r²SCAN+rVV10": 0.18, "optB88-vdW": 0.0, "RPBE": 0.32, "range": "0.32 eV, 206% of their mean size (0.18 eV without RPBE)", "signs": "too near zero to tell"}, "in_rev-vdW-DF2": {"bonded": "Ru to 1 Ru; C to 1 Ru (×5); O to 1 Ru (×3)", "bonded_on_the_clean_face": "Ru to 1 Ru; C to 1 Ru (×5); O to 1 Ru (×3)", "bonds_to_the_slab_Å": {"Ru1–Ru(s)": [3.11], "C6–Ru(s)": [2.19], "O7–Ru(s)": [2.06], "C8–Ru(s)": [2.26], "C10–Ru(s)": [2.26], "O15–Ru(s)": [2.15], "C34–Ru(s)": [2.16], "O35–Ru(s)": [2.02], "C36–Ru(s)": [2.24]}, "own_bonds_Å": {"C2–C6": 1.52, "Ru1–O7": 2.07, "C6–O7": 1.42, "C6–C8": 1.48, "C8–C10": 1.44, "C10–C11": 1.51, "Ru1–O15": 2.1, "C10–O15": 1.39, "C16–C20": 1.51, "Ru1–O21": 2.01, "C20–O21": 1.28, "C20–C22": 1.41, "C22–C24": 1.4, "C24–C25": 1.51, "Ru1–O29": 2.01, "C24–O29": 1.29, "C30–C34": 1.52, "Ru1–O35": 2.08, "C34–O35": 1.42, "C34–C36": 1.51, "C36–C38": 1.45, "C38–C39": 1.5, "Ru1–O43": 2.04, "C38–O43": 1.27}, "bader_charge_e": -1.21, "bader_charges_e": {"Ru1": 1.46, "C2": 0.02, "C6": 0.36, "O7": -0.99, "C8": -0.1, "C10": 0.43, "C11": 0.02, "O15": -1.01, "C16": 0.02, "C20": 0.76, "O21": -1.05, "C22": -0.06, "C24": 0.72, "C25": 0.02, "O29": -1.07, "C30": 0.03, "C34": 0.35, "O35": -0.97, "C36": -0.18, "C38": 0.79, "C39": -0.01, "O43": -1.07}, "work_function_eV": {"the_layer_alone": 4.77, "with_it": 3.85}, "wavenumbers_cm-1": "42 51 61 64 65 82 87 94 99 112 113 119 163 168 176 179 190 195 203 218 223 230 239 244 250 252 262 266 278 280 305 313 323 376 385 387 416 428 429 448 458 474 510 533 537 543 571 577 603 609 644 650 667 680 763 774 775 798 827 853 916 921 930 935 937 982 986 988 992 995 999 1009 1013 1017 1018 1031 1068 1120 1125 1156 1171 1180 1238 1263 1285 1327 1331 1334 1343 1346 1349 1372 1387 1390 1392 1402 1408 1413 1414 1416 1420 1425 1428 1430 1446 1482 1504 1528 2616 2797 2860 2896 2913 2923 2946 2949 2981 2982 2988 3001 3008 3008 3012 3019 3030 3040 3044 3046 3109", "to_the_nearest_spectators_Å": ["H4–H(l) 2.25"], "structure_Å": "Ru1 0.00 0.00 2.79; C2 2.43 3.05 2.95; H3 2.18 2.66 3.95; H4 2.47 4.15 2.99; H5 3.43 2.68 2.66; C6 1.39 2.59 1.95; O7 1.39 1.18 1.81; C8 0.04 3.19 2.06; H9 0.05 4.20 2.49; C10 -1.26 2.58 2.04; C11 -2.40 3.31 2.73; H12 -2.24 4.40 2.74; H13 -2.49 2.93 3.76; H14 -3.38 3.11 2.24; O15 -1.52 1.21 2.01; C16 -2.89 -1.47 5.61; H17 -2.37 -2.28 6.15; H18 -3.48 -1.94 4.82; H19 -3.56 -0.96 6.32; C20 -1.89 -0.53 5.01; O21 -1.30 -0.99 3.97; C22 -1.61 0.71 5.61; H23 -2.18 0.96 6.51; C24 -0.59 1.58 5.22; C25 -0.29 2.81 6.04; H26 0.74 2.74 6.43; H27 -0.99 2.94 6.87; H28 -0.33 3.70 5.39; O29 0.17 1.43 4.20; C30 0.19 -3.85 3.00; H31 -0.85 -4.18 2.87; H32 0.28 -3.34 3.98; H33 0.84 -4.75 3.00; C34 0.60 -2.90 1.89; O35 -0.31 -1.81 1.83; C36 2.05 -2.47 1.90; H37 2.71 -3.38 1.94; C38 2.50 -1.56 2.94; C39 3.94 -1.53 3.34; H40 4.50 -0.91 2.62; H41 4.39 -2.54 3.33; H42 4.05 -1.08 4.34; O43 1.71 -0.79 3.58; Ru(s) 0.71 0.87 -0.11; Ru(s) 1.98 3.25 -0.05; Ru(s) -0.75 3.27 -0.05; Ru(s) -2.03 0.93 -0.07; Ru(s) 0.60 -3.79 -0.08; Ru(s) -0.67 -1.48 -0.13; Ru(s) 2.07 -1.48 -0.11; H(l) 2.60 6.37 2.65"}, "run_times": ["a search for a fragment's layers with the learned potential PET-MAD (226 atoms): 8,138 s on 16 vCPUs (AMD EPYC).", "anneals by molecular dynamics, and relaxations with a learned potential, and not DFT (114 atoms): 124 s on one shared H100.", "relaxations with a learned potential, and not DFT, 2 runs (114 to 157 atoms): 2 s each on one shared H100.", "rev-vdW-DF2 relaxation of a slab in our DFT code, 9 runs (114 to 157 atoms): 193 to 2,486 s each on 16 vCPUs (AMD EPYC, Intel Xeon).", "rev-vdW-DF2 single point on a slab in our DFT code, with a search for lower electronic states, 2 runs (114 atoms): 70 to 1,397 s each on 16 vCPUs (AMD EPYC, Intel Xeon).", "a search for a fragment's poses with the learned potential PET-MAD (143 atoms): 813 s on 16 vCPUs (AMD EPYC).", "a search for a fragment's poses among spectators with the learned potential PET-MAD (157 atoms): 1,818 s on 16 vCPUs (Intel Xeon).", "r²SCAN+rVV10 single point on a slab in our DFT code, with a search for lower electronic states, 2 runs (114 to 157 atoms): 558 to 2,385 s each on 16 vCPUs (AMD EPYC, Intel Xeon).", "optB88-vdW single point on a slab in our DFT code, with a search for lower electronic states, 2 runs (114 to 157 atoms): 171 to 1,061 s each on 16 vCPUs (AMD EPYC, Intel Xeon).", "RPBE single point on a slab in our DFT code, with a search for lower electronic states, 2 runs (114 to 157 atoms): 135 to 259 s each on 16 vCPUs (AMD EPYC, Intel Xeon).", "a run of our DFT code that needed more memory (157 atoms): 715 s on 16 vCPUs (Intel Xeon).", "rev-vdW-DF2 single point on a slab in our DFT code, with a search for lower electronic states (157 atoms): 905 s on 32 vCPUs (Intel Xeon).", "rev-vdW-DF2 force constants of an adsorbate by finite differences in our DFT code, 8 runs (157 atoms): 1,143 to 6,634 s each on 16 vCPUs (AMD EPYC, Intel Xeon)."]}